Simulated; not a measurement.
{"material": "amorphous Ga₀.₈Nb₀.₂O₁.₇ on 4H-SiC", "family": "amorphous insulators on GaN and silicon carbide", "design": {"channel": "4H-SiC", "host": "Ga", "guest": "Nb", "share": 0.2, "nitrogen": 0}, "what": "band alignment of amorphous Ga₀.₈Nb₀.₂O₁.₇ on 4H-SiC(0001)", "method": "The line-up is the mean of 10 stacks in r²SCAN, and the insulator's edges are the median of 6 vibrating cells in dielectric-dependent PBE0. All were quenched with the learned potential PET-MAD. The channel's edges are HSE06's, with spin–orbit coupling. The code is our DFT code, but for the channel's lattice and spin–orbit shift and the permittivity, which are VASP's. The interfaces are abrupt, with no interlayer. A stack has a gap if r²SCAN gives it over 0.3 eV at its one k-point. The others are averaged in, and the barriers are unsound if they are the majority. The optical permittivity is from r²SCAN in VASP.", "check_against_measurements": {"summary": "Barriers for holes were compared with 18 photoemission values from three groups, mostly of simple oxides on GaN. A change of insulator within one group's values was 0.63 eV off, against 1.03 eV for predicting no change, but among the metal oxides alone it was hardly better than predicting no change. Barriers for electrons failed the same check (1.6 eV off, no better than no change), and oxynitrides, the interface's own dipole and the other properties are unchecked.", "properties": {"barrier for holes": {"bar": "missed, with an error in a change of 0.63 eV, where 0.5 was allowed and predicting no change gives 1.03", "least_change_taken_as_resolved": "0.65 eV"}}, "failed": {"barrier for electrons": "an error in a change of 1.63 eV, against a bar of 0.50 and 1.60 for predicting no change"}}, "known_limit": "Against 12 measured cases on GaN and SiC, ten of this method's conduction edges were within about 0.8 eV, as often high as low. MgO's was about 3 eV too low, and that of an oxide of Al and Ti 1.5 eV too high. So a change in the barrier for electrons between insulators was no better than predicting none.", "caveats": ["By our own rule, a cell is partly crystallised if its cations' strongest Bragg peak is over half a perfect crystal's. Glassy ones have 0.15 to 0.4 of it, and some lie between.", "The hybrid's gaps of these glasses can miss those of real films by about 2 eV either way. Silica's is 9.9 eV against a measured 8.9 (Afanas'ev and Stesmans, 2000), and MgO's barriers on GaN are 2.3 eV for holes and 0.1 for electrons, against a measured 1.2 and 2.8 (Supardan and colleagues, 2019)."], "percent_of_stacks_with_a_gap": 100.0, "channel_gap_ev": 3.137, "values": {"electron_barrier_ev": -0.363, "hole_barrier_ev": 2.632, "insulator_gap_ev": 5.406, "density_g_cm3": 4.458, "optical_permittivity": 3.368}, "standard_errors_of_sampling": {"electron_barrier_ev": 0.111, "hole_barrier_ev": 0.13, "insulator_gap_ev": 0.15, "density_g_cm3": 0.106, "optical_permittivity": 0.09}, "partly_crystallised_but_counted_with_the_rest": {"stacks": "0 of 10", "cells_of_the_glass": "0 of 6"}, "definitions": "The barrier for holes is the channel's valence edge less the insulator's, and that for electrons is the insulator's conduction edge less the channel's. By our own rule, the glass's valence edge passes over one filled level for every 20 anions, which in oxides usually puts it 0.2 to 0.7 eV under the highest, and with nitrogen can put it further. Its conduction edge passes over up to as many empty levels that are spread over fewer than ten atoms.", "run_times": ["r²SCAN and HSE06 on the channel's crystal in our DFT code (8 atoms): 8 s on 16 vCPUs (Intel Xeon).", "melt, quench and vibrations of the glass with PET-MAD, 6 runs (119 atoms): 2,538 to 2,994 s each on 4 vCPUs (AMD EPYC).", "r²SCAN relaxation of the glass in our DFT code, 6 runs (119 atoms): 226 to 784 s each on 16 vCPUs (AMD EPYC).", "levels of the glass in our DFT code, once with HSE06 and twice with dielectric-dependent PBE0, 6 runs (119 atoms): 378 to 863 s each on 16 vCPUs (AMD EPYC, Intel Xeon).", "melt and quench of the insulator on the channel with PET-MAD, 10 runs (288 atoms): 868 to 2,903 s each on 16 vCPUs (AMD EPYC, Intel Xeon).", "r²SCAN relaxation of the stack in our DFT code, 10 runs (384 atoms): 240 to 805 s each on 16 vCPUs (AMD EPYC, Intel Xeon)."]}